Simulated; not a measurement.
{"formula": "AuGa2", "space_group": "Fm-3m", "property": "the elastic constants, and the bulk, shear and Young's moduli", "method": {"name": "small strains, starting from the crystal as relaxed in r²SCAN+rVV10", "program": "our DFT code", "run_in": "r²SCAN+rVV10", "as_run": ["Our DFT code strained the relaxed crystal, in r²SCAN+rVV10."], "in_general": "The cell is strained slightly along each independent direction, its atoms are relaxed, and the elastic constants are read from the stresses, in the ground state's own method and magnetic order. The moduli are Hill's means for a dense polycrystal at 0 K. They say how a perfect crystal gives at first, and nothing of when it yields or breaks. Our DFT code, VASP or ABINIT gives the forces and stresses, and our own scripts fit the constants to them. Outside our DFT code they also relax the atoms, and they correct VASP's stress for its cutoff."}, "notes": ["Our DFT code strained the relaxed crystal, in r²SCAN+rVV10."], "structure": {"cell": {"a": 6.069}, "sites": [["Au", "4a", 0, 0, 0], ["Ga", "8c", 0.25, 0.25, 0.25]], "relaxed_in": "r²SCAN+rVV10", "starting_structure": "a measured one from the Crystallography Open Database"}, "values": {"bulk_modulus_in_GPa": 96, "shear_modulus_in_GPa": 19, "Young's_modulus_in_GPa": 54}, "notes_on_the_results": {"notes": ["Elastic constants in GPa (atoms relaxed under strains of about 2%): C₁₁ = 113, C₁₂ = 87.2, C₄₄ = 24.6.", "A polycrystal, by Hill's mean: bulk modulus 95.9 GPa, shear modulus 19.1 GPa, Young's modulus 53.8 GPa, Poisson's ratio 0.41."]}, "run_times": {"this_calculation": ["Our DFT code, r²SCAN+rVV10 relaxation in a fixed cell for the elastic constants, 2 runs (3 atoms, 17×17×17 k-mesh, 3 steps): 18 to 32 s each on 16 vCPUs (AMD EPYC)."]}}